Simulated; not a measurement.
{"formula": "NaTlCrO4", "space_group": "P2_1/m", "property": "electric field gradients and quadrupole couplings", "method": {"name": "r²SCAN", "program": "dft", "known_error": "In our tests on 74 crystals, 83 quadrupole couplings of various elements lay typically 10% from the measured ones, and within 25% four times in five, though small ones can be far off."}, "notes": ["The gradients are for atoms at rest. Vzz is the tensor's principal value of largest size. A coupling is the size of eQVzz/h, for the isotope's tabulated quadrupole moment Q (Stone, IAEA, INDC(NDS)-0833, 2021). A site's number counts its element's sites in the structure's order.", "Spin–orbit coupling is left out, which can move the gradients at and beside Tl. In our tests it moved some heavy elements' by next to nothing, and Bi's in Bi₂Se₃ by over half.", "We haven't compared a gradient at Tl with measurement, so the known error doesn't cover it.", "The remaining notes are on the crystal's structure and ground state.", "In a chromate or an alkali metal's vanadate, the gap in r²SCAN can be too wide, as four were by 15 to 23% in our tests."], "values": {"sites": {"Na": {"Vzz_1e21_V_per_m2": -0.58, "asymmetry": 0.07, "Vzz_axis": "at 42° to its shortest bond (to O)", "isotope": "23Na", "quadrupole_coupling_size_MHz": 1.45, "highest_NQR_line_MHz": 0.727}, "Tl": {"Vzz_1e21_V_per_m2": -9.28, "asymmetry": 0.04}, "Cr": {"Vzz_1e21_V_per_m2": 0.6, "asymmetry": 0.28, "isotope": "53Cr", "quadrupole_coupling_size_MHz": 2.19, "highest_NQR_line_MHz": 1.11}, "O1": {"Vzz_1e21_V_per_m2": 2.99, "asymmetry": 0.66, "isotope": "17O", "quadrupole_coupling_size_MHz": 1.85, "highest_NQR_line_MHz": 0.517}, "O2": {"Vzz_1e21_V_per_m2": 3.74, "asymmetry": 0.0, "isotope": "17O", "quadrupole_coupling_size_MHz": 2.31, "highest_NQR_line_MHz": 0.694}, "O3": {"Vzz_1e21_V_per_m2": 2.89, "asymmetry": 0.62, "isotope": "17O", "quadrupole_coupling_size_MHz": 1.79, "highest_NQR_line_MHz": 0.504}}}, "structure": {"cell": {"a": 5.9, "b": 5.778, "c": 7.219, "beta": 106.18}, "sites": [["Na", "2e", 0.2104, 0.25, 0.0603], ["Tl", "2e", 0.2829, 0.25, 0.5822], ["Cr", "2e", 0.7445, 0.25, 0.1557], ["O", "2e", 0.5802, 0.25, 0.3063], ["O", "2e", 0.5739, 0.25, 0.9345], ["O", "4f", 0.0829, 0.5204, 0.8066]], "relaxed_in": "r²SCAN", "starting_structure": "a calculated one from the Alexandria database"}, "ground_state": {"method": "r²SCAN", "program": "dft", "energy_above_hull_meV_per_atom": 28, "magnetic_order": "none"}, "run_times": {"this_property": ["r²SCAN single point with electric field gradients (14 atoms, 160 k-points): 34 s on 4 vCPUs (Intel Xeon)."]}}